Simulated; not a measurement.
{"fragment": "AlI3", "formula": "AlI3", "covered_by": "CH3*, 12 in the cell, or 8.6 a nm²", "face": "Al₃Ti(110)", "about": "Part of a network of reactions for the thermal atomic layer deposition of Al3Ti on itself. The slab was cut from the crystal at rev-vdW-DF2's lattice (a = 3.833, c = 8.610 Å), and is 8.1 Å thick, with its lowest 57% of atoms held and Al outermost. In rev-vdW-DF2 it had the lowest surface energy of 23 endings of 9 low-index faces that aren't polar, each in its smallest cell, at chemical potentials midway between those of the film's equilibria with its two neighbouring solids. In rev-vdW-DF2's tests of this slab with Cl, CO and an adatom, a finer k-mesh than the energies' moved an energy of adsorption by up to 0.03 eV (1.9%), a wider cell (where the site was the same) by 0.007 eV (0.5%), and more held layers by 0.07 eV (4.5%), where the percentages are of those energies' mean size.", "method": "Plane-wave PAW DFT in our DFT code. rev-vdW-DF2 made the structures and vibrations, from starts that learned potentials proposed, and r²SCAN+rVV10, optB88-vdW and RPBE are single points on those structures. optB88-vdW is close kin to rev-vdW-DF2, so their agreement shows little. RPBE has no dispersion, so it binds large fragments too weakly, to the slab and to each other. A star marks what is adsorbed. Energies are electronic, with no zero-point energy unless they say so. PET-MAD ran with D3 dispersion. The slab is Al66Ti18, with its lowest 48 atoms held, in a cell of 1.40 nm² by 27.5 Å, with a dipole correction. Its k-mesh is 2×2 shifted for structures and 3×3 shifted for energies, which are extrapolated from a Gaussian smearing of 0.2 eV. Each energy had a search for lower electronic states. rev-vdW-DF2's also tested for a magnet, and the other methods have spin only where it found one. In a bond or a structure the slab's atoms are marked (s) and the layer's (l), and z is from the slab's highest atom under the layer alone. Atoms count as bonded within 1.22 times the sum of their covalent radii plus 0.1 Å, and hollows of different stacking aren't told apart. Wavenumbers are with the slab held still, so by the reduced mass the stretch of a bond to one of its atoms is too low, by up to about half where that atom is much the lighter. The layer is held still too, so the stretch of a heavy atom's bond to one of its light atoms can be several times too low. The layer's copies are spectators, and whatever the equation names is added to them. Every structure has that same count, which stay whole on the slab but are arranged anew, and its energy is taken against the layer alone, as its own search arranged it, which needn't be the lowest way. What is added can squeeze the spectators into the rest of a small cell, which can cost more than on a wide face at this coverage. Only a metal atom that is added, bare or in a complex, may bond to spectators, and not if one of its ligands is their like. Any other bond to one counts as another species, and so as another step. Whether such a layer would form, or last at a process's temperature, isn't tested here.", "the_layer_alone_in_rev-vdW-DF2": {"copies_by_their_bonds": {"C to 1 Al": 12}}, "known_errors": ["Against 9 binding energies of H, O and small molecules on Ru, Rh and Ir, derived from measurements, the mean absolute error was 0.33 eV (29% of the mean size) in rev-vdW-DF2, 0.49 (43%) in r²SCAN+rVV10, 0.33 (29%) in optB88-vdW and 0.29 (25%) in RPBE. In rev-vdW-DF2, all of them were too strong. RPBE's error is mostly that of NH₃ and two alkanes, which it binds too weakly or not at all. In rev-vdW-DF2, 7 differences between them of over 0.2 eV (0.61 on average) were 25% off, and 100% had the right sign. So rev-vdW-DF2 missed our pass mark (0.2 eV and 25%, with differences under 50% off and 85% right in sign). Trends between faces are barely tested. No measured case had a halogen, a precursor or a large ligand, or was on Mo or a compound.", "In all 26 whole reactions that were checked against tabulated enthalpies (of metal halides, carbonyls and RuO₄), all four methods put the way from the gaseous precursor to the film too far uphill, by a mean 1.6 to 1.9 eV a molecule (47% to 57% of the mean size). Their spread doesn't show this error, and how it's shared among the steps is unknown.", "That check is of clean faces. Among spectators only two values were checked, water's binding among O on Ru and CO's barrier to burning among O on Rh (with 0.44 of a layer, against the measured 0.5), and the mean absolute error was 0.18 eV (20% of the mean size) in rev-vdW-DF2, 0.33 (37%) in r²SCAN+rVV10, 0.18 (21%) in optB88-vdW and 0.27 (30%) in RPBE. These are too few for a pass.", "A lower arrangement may exist. A fragment that is no step's reactant has seldom had such a start.", "Of 161 random states and tops on covered faces, a search twice as long from another seed found one lower by over 0.1 eV for 29 (18%), by 1.12 eV at most, and only a higher one for 25. It found one for 1 of the 2 that had none.", "In 14 random cases with no spin in the narrower cells, VASP's r²SCAN+rVV10 gave the saddles' heights over their two ends within 0.008 eV of this program's on average (1.0% of their mean size), and 0.04 eV at worst."], "search": "The learned potential PET-MAD relaxed 56 starts, and then 72 changes to the lowest. The starts brought the free molecule down onto the layer or into a hole in it, or took its poses from the clean face, so a lower form may lie behind a barrier. Some were set aside, as one of the slab's atoms left its site (8 starts); a spectator rose out of contact with the slab (5 starts); it broke up (1 start). Another learned potential relaxed the lowest again. DFT relaxed 5 of the proposed structures.", "reaction": "AlI3(g) → AlI3*", "its_energy_eV": {"covered": {"rev-vdW-DF2": -0.84, "r²SCAN+rVV10": -0.95, "optB88-vdW": -0.98, "RPBE": 0.15, "range": "1.13 eV, 155% of their mean size (0.14 eV without RPBE)", "signs": "differ, but only by RPBE's"}, "clean": {"rev-vdW-DF2": -2.43, "r²SCAN+rVV10": -2.47, "optB88-vdW": -2.38, "RPBE": -1.36}}, "rise_from_the_clean_face_eV": {"rev-vdW-DF2": 1.59, "r²SCAN+rVV10": 1.52, "optB88-vdW": 1.39, "RPBE": 1.5, "range": "0.20 eV, 13% of their mean size (0.20 eV without RPBE)", "signs": "agree"}, "in_rev-vdW-DF2": {"bonded": "it lies clear of the slab; Al to a spectator's C", "bonded_on_the_clean_face": "Al to 4 Al and 1 Ti; I to 1 Al (×3)", "bonds_to_the_slab_Å": "none, and the nearest contact is 4.40 Å", "own_bonds_Å": {"Al1–I2": 2.54, "Al1–I3": 2.54, "Al1–I4": 2.53}, "bader_charge_e": 0.03, "bader_charges_e": {"Al1": 2.1, "I2": -0.69, "I3": -0.69, "I4": -0.69}, "work_function_eV": {"the_layer_alone": 4.63, "with_it": 5.58}, "wavenumbers_cm-1": "13 20 26 44 47 51 72 73 120 233 355 362", "to_the_nearest_spectators_Å": ["Al1–C(l) 2.29", "I2–H(l) 2.92", "I4–H(l) 3.06"], "structure_Å": "Al1 0.00 0.00 4.30; I2 2.16 1.23 4.84; I3 -0.05 -2.44 4.99; I4 -2.04 1.34 4.99; C(l) -0.09 -0.17 2.02; H(l) 2.78 -0.46 2.54; H(l) -3.19 -0.01 2.49"}, "notes": ["AlI3* is bound differently on the clean face (Al to 4 Al and 1 Ti; I to 1 Al (×3)), so the two faces' values are of unlike states."], "doubts": ["Some of these results are doubtful; see the notes after them."], "notes_on_the_results": {"doubts": ["In rev-vdW-DF2 1 of 4 starts of AlI3* on the clean face didn't stay as they were. The lowest of those became AlI2* + I*, 0.07 eV below the given state, which may be short-lived.", "On PET-MAD 12 of 112 starts of AlI3* on the clean face broke up, so it may split as it lands. Its state is only the lowest that stayed whole.", "The layer itself may not last. In rev-vdW-DF2 a structure of it in which one of the slab's atoms left its site lay 0.73 eV lower, and was set aside."]}, "run_times": ["a search for a fragment's layers with the learned potential PET-MAD (172 atoms): 10,396 s on 16 vCPUs (AMD EPYC).", "anneals by molecular dynamics, and relaxations with a learned potential, and not DFT (132 atoms): 80 s on one shared H100.", "relaxations with a learned potential, and not DFT, 2 runs (132 to 136 atoms): 2 to 3 s each on one shared H100.", "rev-vdW-DF2 relaxation of a slab in our DFT code, 9 runs (132 to 136 atoms): 74 to 317 s each on 16 vCPUs (AMD EPYC, Intel Xeon).", "rev-vdW-DF2 single point on a slab in our DFT code, with a search for lower electronic states, 4 runs (132 to 136 atoms): 34 to 913 s each on 16 vCPUs (AMD EPYC, Intel Xeon).", "a search for a fragment's poses with the learned potential PET-MAD (88 atoms): 531 s on 16 vCPUs (AMD EPYC).", "a search for a fragment's poses among spectators with the learned potential PET-MAD (136 atoms): 937 s on 16 vCPUs (AMD EPYC).", "r²SCAN+rVV10 single point on a slab in our DFT code, with a search for lower electronic states, 2 runs (132 to 136 atoms): 126 to 198 s each on 16 vCPUs (AMD EPYC).", "optB88-vdW single point on a slab in our DFT code, with a search for lower electronic states, 2 runs (132 to 136 atoms): 79 to 120 s each on 16 vCPUs (AMD EPYC, Intel Xeon).", "RPBE single point on a slab in our DFT code, with a search for lower electronic states, 2 runs (132 to 136 atoms): 38 to 40 s each on 16 vCPUs (AMD EPYC).", "rev-vdW-DF2 force constants of an adsorbate by finite differences in our DFT code (136 atoms): 286 s on 16 vCPUs (AMD EPYC)."]}